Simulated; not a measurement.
{"formula": "Ce2CrN3", "space_group": "Immm", "property": "surface energy and work function", "of": {"face": "(1 0 1)", "termination": "Ce, with N at 0.62 Å beneath it as cut"}, "method": {"name": "r²SCAN on a slab", "program": "dft", "known_error": "In our r²SCAN tests on four faces of Fe and Ni, work functions were 0.25 to 1.0 eV too low, and Fe's mean surface energy matched measurement; other magnets' are untested."}, "notes": ["The slab was started in the crystal's magnetic order, and no other was tried at the face.", "Its f electrons can settle in other orbitals than the crystal's, which isn't checked directly. In our tests that moved a metal's surface energy by about 0.1 J/m², and made an oxide's far too high.", "The surface stress is rough: in our test on one face of a metal, it went from 0.8 to 1.9 N/m with the mesh and the thickness.", "The moments are sizes, for each element's outermost atoms, however deep those lie. Each is within a sphere whose radius is about 0.4 of its atom's shortest bond, so a change in that bond at the face changes the value by that alone.", "The cut breaks 24.2 Ce–N (2.50 to 2.58 Å), 20.2 Ce–Ce (3.42 to 3.65 Å) and 16.1 Ce–Cr (3.15 Å) bonds per nm², for the two new faces together.", "The slab is bare and stoichiometric. A learned potential (PET-OMat) chose its cut and starting positions, from which r²SCAN relaxed it. A reconstruction may have been missed, and no other thickness was tried.", "The remaining notes are on the crystal's structure and ground state.", "r²SCAN leaves the 4f electron of trivalent Ce at the Fermi level, which can make an insulator a metal. A partly filled 4f shell has several states in r²SCAN, and a calculation can end in one that is up to 0.1 eV per atom above the lowest.", "r²SCAN can give a metal moments that are too large, or that the real one lacks, and can choose the wrong order."], "structure": {"cell": {"a": 3.425, "b": 3.831, "c": 12.476}, "sites": [["Ce", "4i", 0, 0, 0.354], ["Cr", "2a", 0, 0, 0], ["N", "2d", 0.5, 0, 0.5], ["N", "4i", 0, 0, 0.1662]], "relaxed_in": "r²SCAN", "starting_structure": "a calculated one from the Materials Project", "slab": {"atoms": 48, "thickness_A": 13.2, "surface_cell": {"a": 6.75, "b": 7.66, "gamma": 73.5}}}, "values": {"surface_energy_J_per_m2": 1.67, "work_function_eV": 2.09, "tensile_surface_stress_averaged_over_directions_N_per_m": -0.4, "outer_atoms_move_out_from_slab_middle_A": {"Ce": -0.14}, "moment_within_spheres_of_topmost_atoms_μB": {"Cr": 2.28}, "their_moment_within_spheres_in_the_crystal_μB": {"Cr": 2.08}}, "ground_state": {"method": "r²SCAN", "program": "dft", "energy_above_hull_meV_per_atom": 0, "magnetic_order": "antiferromagnetic"}, "notes_on_the_results": {"notes": ["The slab has a gap of 0.10 eV, at whose middle the Fermi level is taken."]}, "run_times": {"this_property": ["The learned potential PET-OMat, first guess at the structure, which DFT may not use (12 atoms): 7 s on 4 vCPUs (Intel Xeon).", "The learned potential PET-OMat, screening and relaxations of candidate slabs, 3 runs (at most 96 atoms): from 43 s (1 face) to 4.7 min (12 faces) on 16 vCPUs, summing to 6.9 min.", "r²SCAN relaxation in a fixed cell, 3 runs (spin-polarised, cell with vacuum): from 72 s (24 atoms, 64 k-points, 4 steps) to 19 min (72 atoms, 18 k-points, 8 steps) on 16 vCPUs (Intel Xeon), summing to 23 min.", "r²SCAN single point, 6 runs (spin-polarised): from 43 s (12 atoms, 11×11×11 k-mesh) to 18 min (72 atoms, 40 k-points, cell with vacuum) on 16 vCPUs (Intel Xeon), summing to 32 min.", "r²SCAN single point with band energies (48 atoms, 72 k-points, bands at 20 k-points, spin-polarised, cell with vacuum): 6.1 min on 16 vCPUs (Intel Xeon).", "Together these used 18 vCPU-hours.", "These runs were for 3 cuts of its faces together."]}}